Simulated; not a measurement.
{"formula": "NiZn2Ga", "space_group": "P6_3/mmc", "property": "optical response and colour of a metal", "method": {"name": "r²SCAN", "program": "dft", "known_error": "In our tests on 21 metals, its reflectance near 633 nm missed the measured one by 4 percentage points in the median, but by 19 to 28 in copper, TiN and AuAl₂, and in an earlier test by 38 in VN."}, "notes": ["The spectrum is that of independent particles, without local fields or spin–orbit coupling. The free electrons' damping isn't calculated, but taken as 0.1 eV. The transitions between bands are smeared by 0.1 eV, and their lifetimes, which would smooth peaks and dips, are left out.", "A reflectance is a flat surface's at normal incidence, and the colour is that of its mirror reflection in daylight. They and ε are means over polarisations. The film is free-standing and has that mean ε, and the sunlight is AM1.5G. The sphere is far smaller than the wavelength, and a value for a range is a mean over photon energy. The dip is the lowest clear local minimum from 390 to 750 nm, and its place is only rough.", "The lowest plasmon is taken as the first energy at which ε₁ rises through zero with an ε₂ under 2, or under 5 if that zero is sharp. The strongest peak of energy loss can lie far higher. Over 8 eV ε₁ often grazes zero, so the plasmon can be many eV wide, and another zero could have counted. Its energy hasn't been tested against measurement."], "structure": {"cell": {"a": 4.064, "c": 7.661}, "sites": [["Ni", "2c", "1/3", "2/3", 0.25], ["Zn", "4f", "1/3", "2/3", 0.5759], ["Ga", "2b", 0, 0, 0.25]], "relaxed_in": "r²SCAN", "starting_structure": "a calculated one from the Alexandria database"}, "values": {"unscreened_plasma_energy_of_free_electrons_eV": 6.49, "least_unscreened_plasma_energy_over_polarisations_eV": 4.9, "polarisation_of_plasmon_and_onset": "across c", "lowest_plasmon_eV": 14.3, "interband_onset_eV": null, "reflectance_percent": {"450 nm": 56, "550 nm": 55, "633 nm": 51, "650 nm": 51}, "permittivity_at_633_nm": {"ε1": 6.8, "ε2": 21}, "dip_in_reflectance": {"wavelength_nm": 660, "reflectance_percent": 51}, "interband_ε2": {"0.5 eV": 20, "0.75 eV": 8.4, "1 eV": 8.4, "1.25 eV": 11, "1.5 eV": 13, "2 eV": 21, "3 eV": 18, "5 eV": 10}, "colour_CIELAB": {"L*": 79, "a*": -3, "b*": -2, "C*": 3}, "sunlight_absorbed_by_an_opaque_piece_percent": 39, "daylight_through_a_10_nm_film_percent": 18, "width_of_hyperbolic_range_eV": 0.15, "absorption_of_a_small_sphere_in_water_um2_per_um3": {"400 to 700 nm": 12, "700 to 1350 nm": 6.5}, "mean_interband_ε2_from_800_to_2500_nm": 11}, "ground_state": {"method": "r²SCAN", "program": "dft", "energy_above_hull_meV_per_atom": 37, "magnetic_order": "none"}, "notes_on_the_results": {"notes": ["The free electrons' plasma energy is 6.49 eV (7.2 across c and 4.9 along c). The plasmon is given for light polarised across c, where the crystal conducts best. That polarisation's ε₁ first rises through zero at 1.81 eV, but with an ε₂ of 16 that is too damped to count as a plasmon. The lowest zero that is sharp, or has little loss, is the plasmon at 14.30 eV. By axis, the lowest plasmons are: none under 8 eV (a zero at 1.81 eV is too damped) across c and 1.08 eV along c.", "Up to 8 eV, the mean ε₂ of the transitions between bands has a local peak of 25 at 2.3 eV. For light polarised across c, the ε₂ of the transitions between bands is already over 1 at 0.3 eV, the lowest energy that is looked at, so no onset is given. A clear window, in which it stays under 1 just above the plasmon, is looked for only where the plasmon lies under 5 eV.", "At 633 nm, depending on the polarisation, it reflects 50% across c and 54% along c, a contrast of 4 points.", "Between 0.5 and 5 eV, a small sphere of it in water absorbs with its most prominent peak at 1.03 eV, where its cross-section for each volume is 14 μm² per μm³ and ε is −3.6 + 3.0i for the polarisation that absorbs most. By 5 eV that cross-section has risen further, to 51. The sphere's plasmon needs ε₁ near −3.5 and a small ε₂.", "From 1.12 eV to 1.27 eV the crystal is hyperbolic: ε₁ is negative for one polarisation and positive for another, and in both larger in size than ε₂. The loss matters least at 1.12 eV, where ε is −23 + 21i across c and 2.9 + 2.4i along c. Its lower end is set by the positive ε₁, and just beyond it ε is 2.2 + 2.5i along c. Its upper end is set by the negative ε₁, and just beyond it ε is −18 + 18i across c."]}, "run_times": {"this_property": ["r²SCAN single point with independent-particle optics (8 atoms, 726 k-points, 45 empty bands, k·p interpolation between the k-points): 10 min on 4 vCPUs (AMD EPYC)."]}}